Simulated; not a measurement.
{"material": "amorphous Hf₃₁Ti₂₈Al₂₃Y₁₈ oxide", "family": "amorphous high-κ oxides", "design": {"base": "Al", "second": "Hf", "second_percent": 31, "third": "Y", "third_percent": 18, "fourth": "Ti", "fourth_percent": 28, "nitrogen": 0}, "nominal_atomic_percent": {"Al": 8.23, "Hf": 11.09, "O": 64.22, "Ti": 10.02, "Y": 6.44}, "method": "One cell of this glass, which learned potentials quenched from the melt and DFT then relaxed. One cell's values scatter about the glass's. Springs kept the hot anions from pairing. So fast a quench leaves more disorder than a real glass has, and the composition may really crystallise or unmix. VASP then calculated the cells in r²SCAN+rVV10 at one k-point, without spin. A cell counts as relaxed if no force is over 0.15 eV/Å. A learned potential proposes how the ions follow a strain or a field, and directions in which it slides are pinned. That can leave one cell's modulus a fifth too high. The moduli are Voigt's averages, an upper bound. Neighbours are counted within 1.32 times the cation's usual distance to its three nearest anions, and their means are over the cations. The mean bond length averages each kind of bond's median. The formation energy is from the elements' crystals and molecules, whose runs had their own cutoff and k-meshes, with no correction. The electrons' responses are plain r²SCAN's. The spectrum is of independent electrons on a finer mesh, with the empty bands raised by HSE06's shift. Tauc's line is fitted where α is 30,000 to 200,000 per cm, and no gap is given where it ends well below the cells' lowest transitions. The index is at 633 nm, from ε∞ in a finite field, with that spectrum's dispersion.", "check_against_measurements": {"summary": "Against measurements on dense films and bulk glasses of oxides and oxynitrides, this method's mean error, and its root-mean-square error in a change, were: density 1% low and 5% (45 cases); Young's modulus 18% low and 21% (29 cases); index 1% high and 3% (34 cases); dielectric constant κ 3% low and 37% (76 cases); Tauc gap 13% low and 23% (31 cases, and 1 with no value). Over amorphous materials of all sorts, they were 1% high and 2% for 50 bond lengths, and 1% high and 13% for 53 coordination numbers. No formation energy or thermal conductivity was compared.", "properties": {"density": {"bar": "met", "least_change_taken_as_resolved": "12%"}, "Young's modulus": {"bar": "missed, with an error in a change of 21% (23% among films), against a bar of 11% and 64% for predicting no change", "least_change_taken_as_resolved": "26%"}, "refractive index": {"bar": "missed, with an error in a change of 4.1% among films, against a bar of 3.5% and 19% for predicting no change", "least_change_taken_as_resolved": "7%"}, "dielectric constant κ": {"bar": "missed, with an error in a change of 37% (45% among films), against a bar of 15% and 90% for predicting no change", "least_change_taken_as_resolved": "57%"}, "Tauc gap": {"bar": "missed, with an error in a change of 23%, against a bar of 9% and 39% for predicting no change", "least_change_taken_as_resolved": "26%"}, "mean bond length": {"bar": "missed, with an error in a change of 2.7% among films, against a bar of 2% and 22% for predicting no change", "least_change_taken_as_resolved": "4%"}, "mean coordination number": {"bar": "missed, with an error in a change of 13% (15% among films), against a bar of 10% and 69% for predicting no change", "least_change_taken_as_resolved": "17%"}}}, "atoms_in_the_cell": {"Al": 8, "Hf": 11, "O": 63, "Ti": 10, "Y": 6}, "density_g_per_cm3": 5.922, "youngs_modulus_gpa": 132.589, "mean_coordination": 5.829, "mean_bond_length_angstrom": 2.049, "formation_energy_ev_per_atom": -3.531, "static_dielectric_constant": 18.247, "refractive_index": 2.064, "tauc_gap_ev": 4.413, "bulk_modulus_gpa": 115.663, "shear_modulus_gpa": 50.647, "electronic_dielectric_constant": 4.11, "hse06_gap_between_levels_at_gamma_ev": 4.371, "failures": [], "structure_from_the_learned_potential": {"cubic_cell_side_angstrom": 10.589, "positions_angstrom": {"Al": [[9.442, 8.874, 9.338], [5.526, 9.535, 5.925], [4.449, 6.45, 5.388], [10.118, 0.777, 1.057], [6.903, 7.014, 10.459], [4.474, 3.108, 2.461], [2.781, 1.388, 4.037], [1.231, 8.224, 10.358]], "Hf": [[10.107, 6.492, 1.268], [0.877, 0.599, 8.402], [7.848, 2.968, 2.214], [5.356, 4.36, 8.088], [9.779, 5.387, 4.696], [3.525, 1.667, 7.35], [0.658, 9.449, 3.179], [8.342, 4.552, 9.743], [6.167, 1.675, 4.809], [2.624, 1.244, 0.652], [0.926, 3.687, 1.905]], "O": [[3.04, 0.599, 9.365], [5.014, 0.639, 6.384], [7.589, 1.386, 0.713], [4.057, 5.402, 9.351], [4.781, 2.493, 8.894], [10.15, 4.532, 0.417], [0.968, 4.592, 3.744], [3.08, 6.327, 6.617], [1.555, 7.772, 8.07], [6.052, 3.498, 3.326], [4.196, 4.694, 1.643], [0.58, 1.527, 10.262], [9.884, 6.721, 3.168], [0.679, 8.259, 1.461], [5.332, 7.392, 0.477], [7.458, 1.352, 3.287], [0.06, 9.663, 5.208], [2.506, 2.477, 2.572], [9.717, 0.529, 7.49], [8.373, 4.401, 3.534], [4.692, 2.126, 0.944], [9.674, 3.208, 8.885], [4.426, 8.08, 8.104], [6.773, 9.406, 1.858], [5.967, 10.096, 4.276], [1.645, 2.55, 8.033], [6.021, 0.224, 9.785], [10.171, 3.757, 5.897], [2.835, 7.584, 10.266], [4.475, 1.695, 3.7], [2.067, 3.352, 0.228], [3.532, 7.185, 2.322], [2.499, 10.233, 3.904], [0.364, 6.414, 6.079], [5.678, 5.714, 6.543], [1.508, 5.681, 1.516], [8.075, 5.942, 5.565], [1.647, 7.775, 4.022], [3.677, 10.145, 1.193], [1.137, 0.321, 1.762], [6.961, 3.714, 0.545], [9.43, 10.29, 2.506], [6.679, 5.838, 9.136], [9.871, 2.409, 1.951], [5.737, 6.226, 4.096], [6.983, 9.077, 6.747], [8.183, 6.168, 0.678], [0.642, 9.582, 9.485], [9.047, 5.74, 8.214], [1.207, 5.158, 8.447], [6.777, 3.293, 5.871], [7.636, 8.465, 9.737], [7.991, 0.751, 5.658], [9.406, 8.385, 7.589], [2.254, 10.558, 7.073], [7.109, 3.284, 8.631], [2.406, 2.141, 5.524], [3.279, 5.397, 4.414], [3.935, 3.626, 6.862], [8.366, 8.867, 4.558], [4.321, 8.321, 5.316], [10.309, 7.337, 9.913], [9.18, 10.245, 10.495]], "Ti": [[7.773, 10.02, 3.385], [3.196, 6.798, 8.37], [3.913, 6.185, 0.754], [0.074, 6.574, 7.857], [2.19, 6.244, 3.252], [8.948, 9.787, 6.152], [6.024, 2.17, 10.245], [6.758, 4.927, 4.666], [0.838, 3.55, 9.386], [7.364, 10.194, 0.296]], "Y": [[4.426, 9.122, 2.95], [8.725, 2.549, 6.933], [1.902, 4.244, 6.057], [4.327, 9.383, 9.833], [7.389, 7.06, 7.34], [2.018, 8.643, 6.031]]}}, "structure_relaxed_by_dft": {"cubic_cell_side_angstrom": 10.56, "positions_angstrom": {"Al": [[9.397, 8.875, 9.307], [5.508, 9.521, 5.908], [4.428, 6.448, 5.375], [10.105, 0.758, 1.044], [6.896, 6.981, 10.446], [4.453, 3.083, 2.483], [2.747, 1.353, 4.038], [1.247, 8.142, 10.168]], "Hf": [[10.114, 6.5, 1.259], [0.872, 0.608, 8.381], [7.844, 2.961, 2.236], [5.381, 4.315, 8.034], [9.763, 5.448, 4.672], [3.51, 1.654, 7.342], [0.634, 9.356, 3.121], [8.339, 4.534, 9.738], [6.151, 1.689, 4.824], [2.625, 1.23, 0.656], [0.918, 3.666, 1.908]], "O": [[3.036, 0.575, 9.331], [4.998, 0.64, 6.377], [7.498, 1.373, 0.794], [4.072, 5.355, 9.301], [4.763, 2.482, 8.875], [10.122, 4.515, 0.44], [0.947, 4.601, 3.731], [3.036, 6.356, 6.583], [1.572, 7.74, 8.151], [6.049, 3.462, 3.339], [4.16, 4.666, 1.687], [0.614, 1.531, 10.253], [9.881, 6.826, 3.158], [0.725, 8.227, 1.351], [5.323, 7.346, 0.468], [7.517, 1.358, 3.358], [0.024, 9.602, 5.151], [2.474, 2.441, 2.57], [9.713, 0.539, 7.431], [8.377, 4.432, 3.521], [4.663, 2.127, 0.953], [9.659, 3.172, 8.894], [4.499, 8.024, 8.096], [6.7, 9.364, 1.825], [5.939, 10.097, 4.263], [1.654, 2.547, 8.017], [6.004, 0.239, 9.736], [10.139, 3.816, 5.889], [2.866, 7.516, 10.236], [4.445, 1.681, 3.71], [2.081, 3.364, 0.23], [3.551, 7.163, 2.294], [2.47, 10.17, 3.898], [0.367, 6.482, 6.062], [5.649, 5.723, 6.525], [1.511, 5.653, 1.507], [8.051, 5.978, 5.545], [1.693, 7.728, 3.989], [3.68, 10.12, 1.191], [1.134, 0.291, 1.761], [6.954, 3.703, 0.562], [9.38, 10.201, 2.416], [6.676, 5.799, 9.121], [9.842, 2.377, 1.941], [5.722, 6.227, 4.074], [6.973, 9.077, 6.729], [8.18, 6.148, 0.688], [0.596, 9.564, 9.456], [9.015, 5.678, 8.151], [1.185, 5.127, 8.399], [6.742, 3.332, 5.898], [7.616, 8.433, 9.718], [7.906, 0.787, 5.736], [9.373, 8.373, 7.564], [2.229, 10.514, 7.052], [7.105, 3.239, 8.637], [2.382, 2.127, 5.518], [3.299, 5.346, 4.413], [3.932, 3.608, 6.834], [8.298, 8.881, 4.53], [4.311, 8.304, 5.309], [10.238, 7.293, 9.846], [9.118, 10.311, 10.386]], "Ti": [[7.719, 9.99, 3.327], [3.246, 6.764, 8.341], [3.917, 6.141, 0.743], [0.049, 6.542, 7.843], [2.239, 6.204, 3.227], [8.885, 9.787, 6.145], [6.007, 2.177, 10.23], [6.75, 4.939, 4.656], [0.854, 3.537, 9.377], [7.327, 10.178, 0.287]], "Y": [[4.386, 9.104, 2.964], [8.709, 2.571, 6.933], [1.886, 4.226, 6.047], [4.339, 9.333, 9.827], [7.346, 7.058, 7.34], [1.944, 8.603, 6.014]]}}, "run_times": ["melt and quench on the learned potential PET-MAD-S 1.6 (with VASP's single points, to correct its pressure), 6 runs (98 to 103 atoms): 5,067 to 11,330 s each on 4 vCPUs (AMD EPYC, Intel Xeon).", "r²SCAN+rVV10 relaxation in VASP, 6 runs (98 to 103 atoms): 380 to 2,079 s each on 16 vCPUs (AMD EPYC, Intel Xeon).", "r²SCAN response to a field in VASP, 4 runs (98 to 103 atoms): 1,486 to 2,116 s each on 16 vCPUs (AMD EPYC).", "r²SCAN+rVV10 force constants in VASP, 4 runs (98 to 103 atoms): 731 to 1,111 s each on 16 vCPUs (AMD EPYC, Intel Xeon).", "r²SCAN+rVV10 elastic constants in VASP, 6 runs (98 to 103 atoms): 1,258 to 2,578 s each on 16 vCPUs (AMD EPYC).", "HSE06 levels in VASP, 4 runs (98 to 103 atoms): 274 to 388 s each on 16 vCPUs (AMD EPYC).", "r²SCAN optical spectrum in VASP, 4 runs (98 to 103 atoms): 544 to 746 s each on 16 vCPUs (AMD EPYC, Intel Xeon)."]}